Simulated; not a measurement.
{"formula": "Na2Li2CoTeO6", "space_group": "C2", "property": "band gap", "method": {"name": "HSE06, without phonons or spin–orbit coupling, but for the values that name the coupling", "program": "dft", "known_error": "In our tests on 44 magnetic insulators of 3d metals, HSE06 missed the measured gap, mostly an edge of absorption, by 0.7 eV on average, and was usually too wide."}, "notes": ["Whether the gap is direct is judged in the zone of the magnetic cell, which is twice as large as the crystal's primitive cell and folds its bands.", "Excitations within a partly filled d shell can absorb light far below this gap.", "That is with the moments along c, and is only an estimate, since a magnet's band edges may be other states in the two methods.", "The remaining notes are on the crystal's structure and ground state.", "r²SCAN+U can choose the wrong magnetic order, or give one to a crystal that really has none."], "caution": "The crystal's structure or ground state is in some doubt; see the notes after the results.", "structure": {"cell": {"a": 5.311, "b": 9.178, "c": 5.392, "beta": 107.07}, "sites": [["Na", "2a", 0, 0, 0], ["Na", "2a", 0, 0.3155, 0], ["Li", "2a", 0, 0.642, 0], ["Li", "2b", 0, 0.172, 0.5], ["Co", "2b", 0, 0.837, 0.5], ["Te", "2b", 0, 0.5046, 0.5], ["O", "4c", 0.2029, 0.6569, 0.7219], ["O", "4c", 0.2207, 0.3515, 0.7011], ["O", "4c", 0.2359, 0.5063, 0.2854]], "relaxed_in": "r²SCAN+U (U = 2.3 eV on Co)", "starting_structure": "a calculated one from the Open Quantum Materials Database"}, "values": {"band_gap_eV": 3.6, "gap_type": "indirect", "least_direct_gap_eV": 3.63, "band_gap_with_spin_orbit_eV": 3.6, "sizes_of_the_largest_moments_within_atomic_spheres_μB": {"Co": 2.62}}, "ground_state": {"method": "r²SCAN+U", "program": "dft", "energy_above_hull_meV_per_atom": 1, "band_gap_eV": 2.65, "band_gap_with_spin_orbit_eV": 2.65, "magnetic_order": "antiferromagnetic", "kind_of_order_is_decided_in_this_method": false}, "notes_on_the_results": {"notes": ["Spin–orbit coupling doesn't change the gap in r²SCAN+U on this structure, and so is taken not to change HSE06's.", "The remaining notes are on the crystal's structure and ground state.", "The magnetic order is undecided, since the lowest states are too close to rank with confidence.", "The gap depends on the order: in r²SCAN+U and on the same k-points, another state, with a net moment of 3.0 μB per formula unit, has a gap that is 0.11 eV narrower."]}, "run_times": {"this_property": ["HSE06 single point with band energies (24 atoms, 32 k-points, bands at 5 k-points, spin-polarised): 3.8 min on 16 vCPUs (Intel Xeon)."]}}